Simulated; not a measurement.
{"formula": "Ta4AlC2As", "space_group": "P-6m2", "property": "Bader charges", "method": {"name": "r²SCAN, with Bader's analysis of the density", "program": "our DFT code", "known_error": "In our tests on over 100 crystals, our DFT code's and VASP's mean charges of an element differed by 0.01 e in the median, and by about 0.3 e at most, in perchlorates, where our DFT code's match a calculation with all the electrons."}, "notes": ["Sites are numbered by element in the order of the structure's list, and are given only where an element's atoms differ by 0.05 e or more.", "A Bader charge is not an oxidation state: in a salt it's usually smaller, and in an alloy it also counts how the atoms share the space.", "Our own script averages the atoms' charges, and gives any maximum of the density on a bond between two like atoms of a non-metal or metalloid to those atoms.", "Electrons between the atoms, as in an electride, count as an atom's unless the density has a maximum there.", "The values leave out spin–orbit coupling."], "values": {"mean_charges_e": {"Ta": 1.34, "Al": -0.18, "C": -2.01, "As": -1.17}, "charges_of_unlike_sites_e": {"Ta1": 1.58, "Ta2": 1.11}, "mean_basin_volumes_Å3": {"Ta": 13.8, "Al": 17.5, "C": 11.3, "As": 18.9}}, "structure": {"cell": {"a": 3.211, "c": 12.802}, "sites": [["Ta", "2g", 0, 0, 0.3532], ["Ta", "2h", "1/3", "2/3", 0.1694], ["Al", "1a", 0, 0, 0], ["C", "2i", "2/3", "1/3", 0.2603], ["As", "1d", "1/3", "2/3", 0.5]], "relaxed_in": "r²SCAN", "starting_structure": "a calculated one from the Open Quantum Materials Database"}, "ground_state": {"method": "r²SCAN", "program": "our DFT code", "energy_above_hull_meV_per_atom": 92, "magnetic_order": "none"}, "run_times": {"this_property": ["Our DFT code, r²SCAN single point with Bader charges (8 atoms, 900 k-points): 37 s on 4 vCPUs (AMD EPYC)."]}}